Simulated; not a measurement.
{"formula": "KInGe2O6", "space_group": "C2/c", "property": "band gap under pressure", "method": {"name": "r²SCAN, from cells of slightly less and more volume with the shape and atoms relaxed, at 0 K", "program": "dft", "known_error": "In our tests of r²SCAN on nine mostly stiff crystals without moments, the gap's dE/d ln V was on average 1.0 eV from the measured one and its dE/dP 7 meV per GPa, though a soft crystal's error per GPa can be many times that."}, "notes": ["The remaining notes are on the crystal's structure and ground state.", "The gap in r²SCAN is typically 20 to 30% too narrow, by our tests."], "caution": "Some of these results are doubtful; see the notes after them.", "values": {"gap_slope_with_pressure_meV_per_GPa": null, "gap_slope_with_log_volume_eV": null, "least_direct_gap_slope_with_log_volume_eV": -6.67, "hydrostatic_bulk_modulus_GPa": 96.4}, "structure": {"cell": {"a": 10.346, "b": 9.529, "c": 5.636, "beta": 105.03}, "sites": [["K", "4e", 0, 0.1886, 0.25], ["In", "4e", 0, 0.6029, 0.25], ["Ge", "8f", 0.2148, 0.0893, 0.7892], ["O", "8f", 0.1103, 0.4284, 0.1302], ["O", "8f", 0.1493, 0.016, 0.0225], ["O", "8f", 0.1515, 0.2551, 0.7145]], "relaxed_in": "r²SCAN", "starting_structure": "a calculated one from the Materials Project"}, "ground_state": {"method": "r²SCAN", "program": "dft", "energy_above_hull_meV_per_atom": 0, "band_gap_eV": 3.26, "magnetic_order": "none"}, "notes_on_the_results": {"notes": ["With 2% less and more volume (steps of 0.02 in ln V), and the shape and atoms relaxed, the pressure changes by +2.00 and −1.85 GPa, which is a bulk modulus of 96.4 GPa. Each 1% of volume changes a by 0.36%, b by 0.33% and c by 0.34%, and the angles too.", "The r²SCAN gap changes by +114 meV when squeezed and by −131 meV when stretched. Those make no single slope, as the top of the valence bands moves to another k-point when squeezed. The squeezed side alone gives a dE/d ln V of −5.70 eV and the stretched side −6.55, and neither counts as a result.", "The least direct gap changes by +131 meV when squeezed and by −136 meV when stretched, so its dE/d ln V is −6.67 eV and its dE/dP is 69.2 meV per GPa."]}, "run_times": {"this_property": ["r²SCAN relaxation in a fixed cell, 7 runs (20 atoms, 144 k-points): from 13 s (1 step) to 29 s (6 steps) on 16 vCPUs (AMD EPYC), summing to 2.4 min.", "r²SCAN single point with band energies, 3 runs (20 atoms): from 9 s (36 k-points, bands at 60 k-points) to 11 s (40 k-points, bands at 60 k-points) on 16 vCPUs (AMD EPYC), summing to 31 s.", "Together these used 47 vCPU-minutes."]}}